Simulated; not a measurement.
{"formula": "NiRh4Al5", "space_group": "P4/mmm", "property": "optical response and colour of a metal", "method": {"name": "r²SCAN", "program": "dft", "known_error": "In our tests on 21 metals, its reflectance near 633 nm missed the measured one by 4 percentage points in the median, but by 19 to 28 in copper, TiN and AuAl₂, and in an earlier test by 38 in VN."}, "notes": ["The spectrum is that of independent particles, without local fields or spin–orbit coupling. The free electrons' damping isn't calculated, but taken as 0.1 eV. The transitions between bands are smeared by 0.1 eV, and their lifetimes, which would smooth peaks and dips, are left out.", "A reflectance is a flat surface's at normal incidence, and the colour is that of its mirror reflection in daylight. They and ε are means over polarisations. The film is free-standing and has that mean ε, and the sunlight is AM1.5G. The sphere is far smaller than the wavelength, and a value for a range is a mean over photon energy.", "The lowest plasmon is taken as the first energy at which ε₁ rises through zero with an ε₂ under 2, or under 5 if that zero is sharp. The strongest peak of energy loss can lie far higher. Over 8 eV ε₁ often grazes zero, so the plasmon can be many eV wide, and another zero could have counted. Its energy hasn't been tested against measurement."], "values": {"unscreened_plasma_energy_of_free_electrons_eV": 4.74, "least_unscreened_plasma_energy_over_polarisations_eV": 4.05, "polarisation_of_plasmon_and_onset": "across c", "lowest_plasmon_eV": 20.02, "interband_onset_eV": null, "reflectance_percent": {"450 nm": 42, "550 nm": 45, "633 nm": 49, "650 nm": 50}, "permittivity_at_633_nm": {"ε1": -1.1, "ε2": 13}, "interband_ε2": {"0.5 eV": 28, "0.75 eV": 42, "1 eV": 27, "1.25 eV": 21, "1.5 eV": 18, "2 eV": 13, "3 eV": 11, "5 eV": 5.5}, "plasmonic_quality_−ε1/ε2_at_633_nm": 0.08, "colour_CIELAB": {"L*": 73, "a*": 2, "b*": 4, "C*": 4}, "sunlight_absorbed_by_an_opaque_piece_percent": 45, "daylight_through_a_10_nm_film_percent": 35, "width_of_hyperbolic_range_eV": 0.0, "absorption_of_a_small_sphere_in_water_um2_per_um3": {"400 to 700 nm": 19, "700 to 1350 nm": 7.1}, "mean_interband_ε2_from_800_to_2500_nm": 28}, "structure": {"cell": {"a": 2.971, "c": 14.651}, "sites": [["Ni", "1a", 0, 0, 0], ["Rh", "2g", 0, 0, 0.1943], ["Rh", "2g", 0, 0, 0.3981], ["Al", "1d", 0.5, 0.5, 0.5], ["Al", "2h", 0.5, 0.5, 0.0925], ["Al", "2h", 0.5, 0.5, 0.2958]], "relaxed_in": "r²SCAN", "starting_structure": "a calculated one from the Alexandria database"}, "ground_state": {"method": "r²SCAN", "program": "dft", "energy_above_hull_meV_per_atom": 11, "magnetic_order": "none"}, "notes_on_the_results": {"notes": ["The free electrons' plasma energy is 4.74 eV (5.0 across c and 4.1 along c). The plasmon is given for light polarised across c, where the crystal conducts best. That polarisation's ε₁ first rises through zero at 2.23 eV, but with an ε₂ of 12 that is too damped to count as a plasmon. The lowest zero that is sharp, or has little loss, is the plasmon at 20.02 eV.", "Up to 8 eV, the mean ε₂ of the transitions between bands has local peaks of 45 at 0.7 eV and 8.4 at 6.4 eV. For light polarised across c, the ε₂ of the transitions between bands is already over 1 at 0.3 eV, the lowest energy that is looked at, so no onset is given. A clear window, in which it stays under 1 just above the plasmon, is looked for only where the plasmon lies under 5 eV.", "Between 0.5 and 5 eV, a small sphere of it in water absorbs with its most prominent peak at 4.64 eV, where its cross-section for each volume is 56 μm² per μm³ and ε is 0.32 + 6.1i for the polarisation that absorbs most. The sphere's plasmon needs ε₁ near −3.5 and a small ε₂.", "From 2.06 eV to 2.23 eV, ε₁ is negative for one polarisation and positive for another, and that is the widest of several such stretches. But to count as hyperbolic it has to be larger in size than ε₂ in both, and no such range is 0.05 eV wide. Within that stretch it comes nearest at 2.11 eV, where ε is −0.55 + 13i across c and 0.56 + 12i along c."]}, "run_times": {"this_property": ["r²SCAN single point with independent-particle optics (10 atoms, 484 k-points, 242-point k-mesh for the optics, 119 bands, k·p interpolation between the k-points): 2.2 min on 4 vCPUs (AMD EPYC)."]}}